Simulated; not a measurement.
{"formula": "CaZrV2O7", "space_group": "C2", "property": "spontaneous polarisation and its reversal", "method": {"name": "r²SCAN+U (U = 1 eV on V), with a search for a non-polar structure from which the Berry phase could be followed, at 0 K", "program": "The DFT code, with our own scripts for that search", "known_error": "The search can miss a real ferroelectric, as in our tests it did NaNO₂, which reverses by turning its groups."}, "notes": ["The remaining notes are on the crystal's structure and ground state.", "r²SCAN+U can choose the wrong magnetic order, or give one to a crystal that really has none.", "A U can give moments to a compound with one d electron that really has none, as it does the metal SrVO₃, and VO₂, whose ions really pair."], "caution": "The crystal's structure or ground state is in some doubt; see the notes after the results.", "values": {"spontaneous_polarisation_μC_per_cm2": null, "switching_barrier_upper_bound_meV_per_atom": null, "polar_well_depth_upper_bound_meV_per_atom": null, "ideal_switching_field_upper_bound_MV_per_cm": null}, "structure": {"cell": {"a": 6.618, "b": 9.144, "c": 5.087, "beta": 100.35}, "sites": [["Ca", "2a", 0, 0, 0], ["Zr", "2a", 0, 0.6185, 0], ["V", "4c", 0.2434, 0.3058, 0.4042], ["O", "2b", 0, 0.2854, 0.5], ["O", "4c", 0.0838, 0.7973, 0.2754], ["O", "4c", 0.2049, 0.4712, 0.2105], ["O", "4c", 0.247, 0.6443, 0.7958]], "relaxed_in": "r²SCAN+U (U = 1 eV on V)", "starting_structure": "a calculated one from the Open Quantum Materials Database"}, "ground_state": {"method": "r²SCAN+U", "program": "dft", "energy_above_hull_meV_per_atom": 92, "magnetic_order": "ferromagnetic", "kind_of_order_is_decided_in_this_method": false}, "notes_on_the_results": {"notes": ["No polarisation is given. It would be the change from a non-polar structure that lies halfway between the crystal and a copy with its whole polarisation reversed. No such structure was found in the crystal's own cell that the atoms could reach by moving directly, without colliding. A non-polar structure that leads to no such copy may still lie nearby. Each atom is taken straight to a nearby place of its kind in the reversed copy, so routes on which a group turns far, and most on which layers slide, aren't tried. Nor are those in which spins turn over, or electrons hop between atoms.", "The remaining notes are on the crystal's structure and ground state.", "The crystal's relaxation moved far from the starting structure.", "The magnetic order is undecided, since the lowest states are too close to rank with confidence.", "The gap depends on the order: in r²SCAN+U and on the same k-points, another state, with opposed spins and no net moment, has a gap that is 0.23 eV wider."]}}